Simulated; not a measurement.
{"formula": "CrPt2Si3", "space_group": "Pmc2_1", "property": "magnetic ground state among collinear orders", "method": {"name": "r²SCAN", "program": "dft", "known_error": "On metals of V to Ni other than oxides and halides in our tests, it told rightly whether a magnet has a net moment or is an antiferromagnet in 82 of 96, made strong magnets' net moments 14% too large on average, and gave moments to 13 of 22 that have no magnetic order. Its competing phases and elements may have used any of our builds. Put on one zero, their energies agreed within 0.13 meV per atom in nine of ten, but about one magnetic run in fifty ended in another state."}, "notes": ["The moments are spins alone, and a site's is that within a sphere whose radius is about 0.4 of its atom's shortest bond.", "The values with spin–orbit coupling rest on a further run, with no atom moved and the spins started along c. All the others leave it out.", "r²SCAN puts the magnetic metals Cr, Fe and Co too low in energy beside many of their compounds, so one that has been made can seem unstable, most of all where that element is among its competing phases.", "Plain r²SCAN's moments in the antiferromagnetic metals that we tested were about right where the measured ones are large, but 1 to 2 μB too high where those are about 2 μB or less. Plain r²SCAN also gives moments, small or large, to many metals that have no magnetic order."], "caution": "Some of these results are doubtful; see the notes after them.", "values": {"magnetic_order": "antiferromagnetic", "kind_of_order_is_decided_in_this_method": true, "net_moment_μB_per_formula_unit": 0.0, "site_moments_μB": {"Cr": [0.66, -0.66]}, "with_spin_orbit": {"sizes_of_spin_moments_μB": {"Cr": 0.64}}, "without_it_on_the_same_k_points": {"sizes_of_spin_moments_μB": {"Cr": 0.65}}, "list_of_orders": [{"order": "the ground state's order (spins opposed in all of the Cr–Cr pairs at 3.33 Å, all at 3.41 Å and all at 7.56 Å)", "energy_meV_per_magnetic_atom": -45}, {"order": "spins opposed in all of the Cr–Cr pairs at 3.33 Å, all at 3.41 Å and none at 7.56 Å", "energy_meV_per_magnetic_atom": -43}, {"order": "spins opposed in all of the Cr–Cr pairs at 3.33 Å, none at 3.41 Å and none at 7.56 Å", "energy_meV_per_magnetic_atom": -38}, {"order": "spins opposed in all of the Cr–Cr pairs at 3.33 Å, none at 3.41 Å and all at 7.56 Å", "energy_meV_per_magnetic_atom": -36}, {"order": "no moments", "energy_meV_per_magnetic_atom": 0}]}, "structure": {"cell": {"a": 3.424, "b": 8.981, "c": 5.424}, "sites": [["Cr", "2a", 0, 0.1081, 0], ["Pt", "2a", 0, 0.2015, 0.4976], ["Pt", "2b", 0.5, 0.4663, 0.5014], ["Si", "2a", 0, 0.3671, 0.1558], ["Si", "2b", 0.5, 0.0482, 0.3119], ["Si", "2b", 0.5, 0.2711, 0.8221]], "relaxed_in": "r²SCAN", "starting_structure": "a guess, made by putting other elements into another crystal's structure, and relaxing or resizing it with learned potentials"}, "ground_state": {"method": "r²SCAN", "program": "dft", "energy_above_hull_meV_per_atom": 25}, "notes_on_the_results": {"notes": ["By their coarse meshes of k-points, the list's energies can be several meV off.", "Spins are opposed in all of the Cr–Cr pairs at 3.34 Å and in all at 3.42 Å. The spins form alternating (102) layers, 2.1 Å apart.", "This is the lowest state found from 17 collinear starts. The list's distances and energies, per Cr, are from rougher runs with fewer k-points, on the structure relaxed from parallel spins. With the two compared states relaxed and with the full k-points, this state lies 48 meV per Cr below the state without moments."]}}